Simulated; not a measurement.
{"formula": "YFe2", "space_group": "Fd-3m", "property": "relaxed structure and ground state", "method": {"name": "vdW-DF-cx", "program": "VASP 6.6.1", "in_general": "The crystal is relaxed with density functional theory in VASP, a plane-wave PAW code, using vdW-DF-cx, a nonlocal van der Waals functional, with spin. DFT starts from a learned potential's guess (PET-MAD or PET-OMat) where that lies near the starting structure, and from the starting structure too where the guess goes far. A few collinear magnetic orders are tried wherever a moment survives, and the relaxation keeps the starting symmetry unless such an order lowers it. All this is at 0 K, for perfectly ordered crystals, without zero-point energy, spin–orbit coupling or a Hubbard U. VASP gives the energies, forces and stresses, and our own optimiser moves the atoms and the cell, with the stress corrected for the finite cutoff.", "caveats": ["This functional's exchange is a GGA's, which makes a magnetic insulator's gap far too narrow, or closes it. In our test rev-vdW-DF2 gave NiCl₂ 1.0 eV, where HSE06 gave 4.2."]}, "notes": ["This functional's exchange is a GGA's, which makes a magnetic insulator's gap far too narrow, or closes it. In our test rev-vdW-DF2 gave NiCl₂ 1.0 eV, where HSE06 gave 4.2."], "structure": {"origin_choice": 2, "cell": {"a": 7.149}, "sites": [["Y", "8a", 0.125, 0.125, 0.125], ["Fe", "16d", 0.5, 0.5, 0.5]], "relaxed_in": "vdW-DF-cx", "starting_structure": "a calculated one from the Materials Project", "before_relaxation": {"space_group": "Fd-3m", "origin_choice": 2, "cell": {"a": 7.349}, "sites": [["Y", "8a", 0.125, 0.125, 0.125], ["Fe", "16d", 0.5, 0.5, 0.5]]}}, "values": {"volume_Å3_per_atom": 15.23, "density_g_per_cm3": 7.29, "formation_energy_eV_per_atom": -0.086, "band_gap_eV": 0.0, "magnetic_order": "ferromagnetic", "net_spin_moment_μB_per_formula_unit": 2.89, "largest_atomic_spin_moment_μB": 1.75}, "notes_on_the_results": {"notes": ["Relaxed YFe₂: space group Fd-3m, 6 atoms in the primitive cell, 15.23 Å³ per atom, 7.29 g/cm³", "Neighbours: Y has 12 Fe at 2.96 Å and 4 Y at 3.10 Å. Fe has 6 Fe at 2.53 Å and 6 Y at 2.96 Å [icosahedron].", "Formation energy: −0.086 eV per atom, from hcp Y (space group P6_3/mmc) and ferromagnetic bcc Fe (space group Im-3m).", "Magnetism: ferromagnetic, with a net moment of 2.89 μB per formula unit (μ₀M = 0.737 T). The moments within atomic spheres, whose radii are about 0.4 of each atom's shortest bond and so grow with it, are Y −0.28, Fe 1.75 μB. The opposed moments on Y are too small to count in the order's name, and over 0.5 μB they would make it ferrimagnetic.", "This is the lowest state found from 11 collinear starts. On the structure relaxed from parallel spins, rougher runs with fewer k-points give the states these energies in meV per Fe, by the share of Fe–Fe pairs that are opposed: parallel, 0; 1/4 at 2.53 Å and half at 4.38 Å, +87; 1/3 at 2.53 Å and 2/3 at 4.38 Å, +106; 2/3 at 2.53 Å and 2/3 at 4.38 Å (1.3 μB on Fe), +162. With each relaxed and with the full k-points, the best other state lies 92 meV per Fe higher. The list leaves out further states, from +184 up.", "Band gap (vdW-DF-cx): none, so it is a metal. The density of states at the Fermi level, averaged over about 0.1 eV, is 0.96 per eV per atom. Its spin polarisation is 14%, in favour of the majority spin."]}, "run_times": {"this_calculation": ["VASP, vdW-DF-cx single point, 16 runs: from 40 s (6 atoms, 7×7×7 k-mesh, light settings) to 2.4 h (12 atoms, 256 k-points, spin-polarised) on 16 vCPUs, summing to 3.0 h.", "The learned potential PET-OMat, finite-difference Hessian to precondition DFT's relaxation, 2 runs: 9 s (6 atoms) and 11 s (12 atoms) on 4 vCPUs (AMD EPYC).", "VASP, vdW-DF-cx relaxation, 2 runs (spin-polarised): 5.9 min (6 atoms, 6×6×6 k-mesh, 4 steps) and 5.1 h (12 atoms, 108 k-points, 7 steps) on 16 vCPUs (Intel Xeon).", "VASP, vdW-DF-cx single point with band energies (6 atoms, 8×8×8 k-mesh, bands at 68 k-points, spin-polarised): 3.4 min on 16 vCPUs (AMD EPYC).", "Together these used 133 vCPU-hours."]}}